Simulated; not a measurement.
{"film": "amorphous Si₃N₄", "guest": "Ga", "charge": "+1", "method": "Plane-wave PAW DFT in our DFT code, at Γ, in fixed periodic cells with one added atom of the guest. Many starts were proposed by a learned potential, and r²SCAN found every structure here, with a cutoff of 330 eV, coarse grids and a held total spin. Energies are single points at those structures, with a free spin and the program's search for lower electronic states, in r²SCAN, r²SCAN+rVV10 and PBEsol at 570 eV, and in HSE06 and DD-PBE0 at 510 eV. (The cutoffs are smooth, and the program's warnings quote their upper ends, 10% higher.) Another method may prefer another site, spin or path than r²SCAN's. DD-PBE0 is PBE0 with 1/ε∞ of exact exchange, here 0.24. A full shell with a wide gap was tested for a magnetic state only in r²SCAN. There is no spin–orbit coupling, and no thermal or zero-point term. A cell's highest filled and lowest empty Kohn–Sham levels are given where they lie at the guest, shifted for its images, which can put them outside the gap.", "cells": "The film is modelled by 6 periodic cells, with no surface, which were chosen from 32 for a low energy, a wide gap and few dangling bonds. First learned NEP potentials quenched them from the melt at a median rate of about 20 K/ps and a chosen density, with springs against gas molecules, and the learned PET-MAD-S 1.6 annealed those. r²SCAN, in an earlier build of our DFT code, then aged each by keeping whichever of over 100 local disturbances lowered it, and r²SCAN+rVV10 relaxed it to zero stress. This record uses 4 of them.", "check_against_measurements": "This film and charge haven't been checked. In the method's main check, which it missed, singly charged ions' barriers in SiO₂ and As₂Se₃ were about a quarter too low. Six looser comparisons were from 56% too low to 31% too high, and four disputed or doubtful measurements were missed by factors of 2 to 9.", "known_errors": "Cells' barriers scatter by a median 21% of their mean. A missed chain leaves a barrier too high, and a missed site too low. Searched twice as hard from another seed, 11 barriers under 2.8 eV moved by a mean of 7% (37% at worst). Higher ones are usually too high: 11 moved by a mean of 12% (39% at worst), mostly downwards. The RPA, at r²SCAN's structures, differed from 113 full shells' barriers by a mean of 4%, and VASP's r²SCAN from 14 barriers by 1%. In cells four times as large, 9 barriers at charge +1 moved by a mean of 1.4%, and 3 other saddles weren't found again. Real films have rarer and deeper traps, and other defects, than a few small cells do.", "film_alone": {"atoms_in_a_cell": {"N": 64, "Si": 48}, "density_g_per_cm3": 3.08, "r²SCAN_permittivity_at_Γ_as_a_median_of_three_cells": {"static": 8.44, "optical": 4.11}, "gap_at_Γ_eV": {"r²SCAN": 3.44, "r²SCAN+rVV10": 3.4, "PBEsol": 2.91, "HSE06": 4.31, "DD-PBE0": 4.98}, "flaws_summed_over_these_cells": {"N with 4 bonds": 14, "N with 2 bonds": 8, "Si with 5 bonds": 6}}, "definitions": "A cell's barrier is the highest top on the lowest chain of hops found that takes the guest from its lowest site to a site at least 10 Å away, and counts from the lowest site. The search, in r²SCAN, pulled the guest from the low sites in many directions, ran elastic bands between some of them, converged the saddles that mattered, and relaxed to both sides of each. The other methods were run only at the first site and r²SCAN's one or two highest tops, so they can miss their own highest. It's that atom's own barrier, with no field and no other defect. The charge is the whole cell's, and the barrier has no correction for its images. The film's strain energy is that of its atoms as they stand, with the guest taken away, over the untouched film. Its lasting change compares the last site with the first, each emptied and relaxed. Two of the film's atoms count as bonded up to 0.33 Å over their covalent radii's sum, unless both are Si, Ge, B or P and they share two or more N, O or C neighbours. A bond is listed as broken or made only if their distance also changes by over 0.5 Å, and a metal's contacts with metals, Si or Ge aren't listed.", "this_charge's_mean_energy_over_the_stablest_at_mid-gap_eV": {"r²SCAN": 0.0, "HSE06": 0.0}, "methods_spread_percent_of_r²SCAN's": 8, "methods_agree_on_the_cells'_order": false, "by_cell": {"cell 1": {"search": "6 paths that a learned potential proposed, 390 pulls (116 of them drawing together atoms of the film that had lost a bond) and 13 bands met 124 sites and 38 converged saddles, in 12,668 force calls, of which the last 7,462 gained little or nothing.", "r²SCAN": {"lowest_site": {"film's_bonds_changed": {"broken": {"Si–N": 6}, "made": {"Si–N": 8}}, "neighbours_Å": "N 2.30", "guest's_Bader_charge_e": 0.67, "cell's_moment_μB": 0, "film's_strain_energy_eV": 0.31, "atoms_within_3.6_Å_of_the_guest_xyz": "N -0.76 1.49 -1.58; N -1.10 2.19 0.83; N 1.51 1.67 1.34; Si -2.25 0.66 -1.69; Si -0.08 2.04 2.08; N -2.78 -0.74 -0.80; Si -0.68 2.92 -0.61; N 2.53 1.25 -1.30; N 1.68 -0.77 2.58; Si 2.08 2.41 -0.08; N -0.92 -2.88 -1.22; N 0.59 -2.97 1.31; N 0.61 0.15 -3.26; N -2.12 -2.15 1.40; Si -2.32 -2.38 -0.31; N -0.49 0.81 3.27; Si 2.06 -2.25 1.79; Si 2.45 0.76 2.46"}, "highest_top": {"distance_from_the_lowest_site_Å": 9.0, "film's_bonds_changed_since_then": {"broken": {"Si–N": 10}, "made": {"Si–N": 7}}, "neighbours_Å": "N 1.96, N 2.02, Si 2.48", "guest's_Bader_charge_e": 0.88, "cell's_moment_μB": 0.0, "guest's_Hirshfeld_moment_μB": 0.21, "highest_filled_level": {"over_the_film's_valence_edge_eV": 0.51, "share_on_the_guest": 0.19}, "lowest_empty_level": {"over_the_film's_valence_edge_eV": 1.72, "share_on_the_guest": 0.38}, "film's_strain_energy_eV": 3.21, "atoms_within_3.6_Å_of_the_guest_xyz": "N -0.05 -0.02 1.96; N 0.47 -1.78 -0.84; Si 2.39 -0.58 0.25; Si 1.09 1.29 2.13; Si 1.32 -1.15 -2.19; N 2.45 0.99 1.03; N -1.84 -0.96 -1.99; N -1.24 1.92 -1.75; Si -1.03 -2.45 -1.25; Si -1.07 0.46 -2.73; N 0.62 0.22 -2.91; Si -1.28 -0.99 2.61; N 1.76 2.09 -1.45; N 2.86 -0.67 -1.48; Si 0.23 2.92 -1.69; N -1.69 -3.07 0.21; N -2.90 -1.08 1.72; N 0.21 2.87 2.11; Si 2.83 2.21 -0.16"}, "hops": [{"top_eV": 2.55, "neighbours_at_the_top_Å": "N 1.90, N 2.08, N 2.14", "next_site_eV": 0.58, "neighbours_there_Å": "N 1.89, N 2.03, N 2.27, Si 2.40", "guest_moves_Å": 3.6, "film's_largest_move_Å": 0.8, "lesser_sites_passed": 1}, {"top_eV": 2.88, "top_is": "the highest point of a pull or a band, as no saddle converged", "neighbours_at_the_top_Å": "N 1.95, N 1.95, N 1.97, N 2.27, N 2.43", "next_site_eV": 0.67, "neighbours_there_Å": "N 1.89, N 1.99, N 2.10, Si 2.35", "guest_moves_Å": 0.3, "film's_largest_move_Å": 0.6, "lesser_sites_passed": 2}, {"top_eV": 2.57, "neighbours_at_the_top_Å": "N 2.01, N 2.51, Si 2.65", "next_site_eV": 2.03, "neighbours_there_Å": "N 2.15, N 2.41, N 2.51, N 2.52, Si 2.68", "guest_moves_Å": 4.5, "film's_largest_move_Å": 1.7, "lesser_sites_passed": 2}, {"top_eV": 2.93, "neighbours_at_the_top_Å": "N 2.19, N 2.29, N 2.38, N 2.50", "next_site_eV": 1.98, "neighbours_there_Å": "N 2.17, N 2.47", "guest_moves_Å": 0.9, "film's_largest_move_Å": 1.9, "lesser_sites_passed": 6}, {"top_eV": 3.9, "neighbours_at_the_top_Å": "N 1.90, N 2.16, N 2.25, Si 2.26", "next_site_eV": 2.97, "neighbours_there_Å": "N 1.81, N 1.88, Si 2.23", "guest_moves_Å": 2.4, "film's_largest_move_Å": 1.0}, {"neighbours_at_the_top_Å": "N 1.96, N 2.02, Si 2.48", "next_site_eV": 2.31, "neighbours_there_Å": "N 2.44, Si 2.80", "guest_moves_Å": 2.3, "film's_largest_move_Å": 1.3, "lesser_sites_passed": 1}], "film's_bonds_changed_at_the_end": {"broken": {"Si–N": 8}, "made": {"Si–N": 6}}, "lasting_change_in_the_film_eV": 0.45}}, "cell 2": {"search": "9 paths that a learned potential proposed, 672 pulls (174 of them drawing together atoms of the film that had lost a bond) and 22 bands met 156 sites and 44 converged saddles, in 18,342 force calls, of which the last 7,211 gained little or nothing.", "r²SCAN": {"lowest_site": {"film's_bonds_changed": {"broken": {"Si–N": 2}, "made": {"Si–Si": 1}}, "neighbours_Å": "N 1.83, N 1.85, N 1.98, N 2.35, N 2.39", "guest's_Bader_charge_e": 1.73, "cell's_moment_μB": 0, "film's_strain_energy_eV": 5.46, "atoms_within_3.6_Å_of_the_guest_xyz": "N -1.55 -0.67 0.70; N 1.56 0.76 -0.65; N -1.10 0.66 -1.50; N 1.21 0.23 2.00; N 0.09 -2.33 -0.53; Si -1.69 -1.98 -0.37; Si 1.35 2.38 -0.20; Si -1.23 -0.45 -2.72; N -0.26 3.02 -0.38; Si 1.17 -2.05 -1.94; Si -1.46 2.31 -1.44; Si -2.56 0.08 1.79; Si 3.03 -0.03 -0.92; Si 2.58 -0.85 1.74; N 0.31 -1.14 -3.08; Si 0.06 0.15 3.32; N 2.33 -2.39 0.99; N -2.23 -1.73 -2.06; Si 0.87 -3.28 0.85"}, "highest_top": {"distance_from_the_lowest_site_Å": 8.7, "film's_bonds_changed_since_then": {"broken": {"Si–Si": 1}, "made": {"Si–N": 2}}, "neighbours_Å": "N 2.06, N 2.13, N 2.18, N 2.35, Si 2.51, Si 2.57, Si 2.57", "guest's_Bader_charge_e": 0.75, "cell's_moment_μB": 0, "highest_filled_level": {"over_the_film's_valence_edge_eV": 0.76, "share_on_the_guest": 0.27}, "lowest_empty_level": {"over_the_film's_valence_edge_eV": 2.9, "share_on_the_guest": 0.25}, "film's_strain_energy_eV": 2.52, "atoms_within_3.6_Å_of_the_guest_xyz": "N -1.10 0.26 1.73; N -1.26 -1.72 0.04; N 1.78 -0.23 1.25; N -1.10 0.17 -2.07; Si 0.64 0.47 2.39; Si 2.54 -0.05 -0.39; Si 0.68 1.15 -2.19; Si -1.23 -1.50 -1.70; Si -2.23 -0.98 1.28; N 2.08 1.42 -1.19; N 0.23 -2.35 -2.04; N 2.59 -1.18 -1.72; Si -1.62 1.78 2.42; N 0.09 2.16 2.64; Si -1.07 -3.17 1.08; Si 1.35 -1.40 -2.94; Si -2.45 1.12 -2.38"}, "hops": [{"top_eV": 2.4, "neighbours_at_the_top_Å": "N 1.84, N 1.97, N 2.07, Si 2.29", "next_site_eV": 0.51, "neighbours_there_Å": "N 1.85, N 1.95, N 2.09, Si 2.38", "guest_moves_Å": 0.7, "film's_largest_move_Å": 1.0}, {"top_eV": 2.45, "neighbours_at_the_top_Å": "N 2.04, N 2.34, N 2.46", "next_site_eV": 0.86, "neighbours_there_Å": "N 1.88, N 2.01, N 2.15, Si 2.30", "guest_moves_Å": 3.1, "film's_largest_move_Å": 1.2, "lesser_sites_passed": 3}, {"top_eV": 2.79, "neighbours_at_the_top_Å": "N 1.98, N 2.01, N 2.03, N 2.12, N 2.53", "next_site_eV": 0.43, "neighbours_there_Å": "N 1.98, N 2.00, N 2.03, Si 2.25", "guest_moves_Å": 6.3, "film's_largest_move_Å": 0.7, "lesser_sites_passed": 7}, {"top_eV": 1.92, "neighbours_at_the_top_Å": "N 2.11, N 2.17, N 2.34", "next_site_eV": 0.88, "neighbours_there_Å": "N 1.93, N 2.09, N 2.16, Si 2.38", "guest_moves_Å": 1.1, "film's_largest_move_Å": 0.9}, {"top_eV": 3.12, "neighbours_at_the_top_Å": "N 2.06, N 2.13, N 2.18, N 2.35, Si 2.51, Si 2.57, Si 2.57", "next_site_eV": 0.33, "neighbours_there_Å": "N 1.97, N 2.06, N 2.20, Si 2.28, N 2.47", "guest_moves_Å": 4.1, "film's_largest_move_Å": 1.0, "lesser_sites_passed": 1}, {"top_eV": 1.95, "neighbours_at_the_top_Å": "N 2.08, N 2.25, Si 2.45, N 2.47", "next_site_eV": 1.69, "neighbours_there_Å": "N 1.88, N 2.10, Si 2.25, N 2.45", "guest_moves_Å": 1.9, "film's_largest_move_Å": 1.0}], "film's_bonds_changed_at_the_end": {"broken": {"Si–N": 1, "Si–Si": 1}, "made": {"Si–N": 2}}, "lasting_change_in_the_film_eV": 0.0}}, "cell 3": {"search": "7 paths that a learned potential proposed, 240 pulls and 9 bands met 80 sites and 27 converged saddles, in 8,957 force calls, of which the last 4,691 gained little or nothing.", "r²SCAN": {"lowest_site": {"film's_bonds_changed": "none", "neighbours_Å": "N 1.93, Si 2.87, Si 2.90", "guest's_Bader_charge_e": 0.71, "cell's_moment_μB": 0, "highest_filled_level": {"over_the_film's_valence_edge_eV": -0.15, "share_on_the_guest": 0.38}, "film's_strain_energy_eV": 0.68, "atoms_within_3.6_Å_of_the_guest_xyz": "N 0.59 -1.47 1.10; N 2.36 1.18 -0.07; Si -0.74 -1.69 2.09; N -1.63 -0.21 2.27; Si 1.35 2.45 0.64; N 1.10 1.49 -2.23; Si -0.30 0.78 -2.77; N 0.94 1.68 2.18; N -1.53 -0.41 -2.45; Si -0.71 1.30 2.76; N 0.61 -2.16 -2.28; Si 2.59 0.81 -1.73; N -0.01 3.32 -0.05; N -3.08 -1.24 -0.35; Si 1.87 -2.56 1.38; Si -1.00 -2.03 -2.78"}, "highest_top": {"distance_from_the_lowest_site_Å": 4.9, "film's_bonds_changed_since_then": {"broken": {"Si–N": 3}, "made": {"Si–N": 2}}, "neighbours_Å": "N 1.73, N 1.77, Si 2.15", "guest's_Bader_charge_e": 1.21, "cell's_moment_μB": 0, "film's_strain_energy_eV": 9.74, "atoms_within_3.6_Å_of_the_guest_xyz": "N -1.72 -0.17 0.09; N 0.90 -0.53 -1.43; Si 1.57 1.26 0.78; Si 1.50 -2.07 -0.91; N 0.81 2.64 0.03; Si -2.22 0.38 1.64; N 0.99 -2.71 0.65; Si -2.59 -0.63 -1.31; N -1.01 2.16 -2.27; N 3.00 1.43 -0.20; Si 1.49 -0.53 -2.94; N -1.17 0.92 3.02; N 3.06 -1.47 -0.12; N 1.95 1.55 2.46; N 0.09 -3.19 -1.47; N -1.85 -1.39 -2.71"}, "hops": [{"top_eV": 4.15, "neighbours_at_the_top_Å": "N 1.79, N 2.01, N 2.13, N 2.48, Si 2.48", "next_site_eV": 3.26, "neighbours_there_Å": "N 1.85, N 2.00, N 2.01, N 2.11, N 2.51", "guest_moves_Å": 1.9, "film's_largest_move_Å": 1.1}, {"top_eV": 4.31, "neighbours_at_the_top_Å": "N 1.85, N 1.88, N 2.02, N 2.48, N 2.48", "next_site_eV": 3.07, "neighbours_there_Å": "N 1.87, N 1.89, N 1.89, N 1.99", "guest_moves_Å": 2.3, "film's_largest_move_Å": 1.6, "lesser_sites_passed": 1}, {"top_eV": 5.24, "neighbours_at_the_top_Å": "N 1.73, N 1.77, Si 2.15", "next_site_eV": 4.38, "neighbours_there_Å": "N 1.91, N 2.04, Si 2.37", "guest_moves_Å": 2.9, "film's_largest_move_Å": 1.0, "lesser_sites_passed": 1}, {"top_eV": 4.61, "neighbours_at_the_top_Å": "N 2.06, N 2.10, N 2.31, Si 2.40", "next_site_eV": 1.92, "neighbours_there_Å": "N 2.16, N 2.19, N 2.40, N 2.49, N 2.53, Si 2.61", "guest_moves_Å": 1.9, "film's_largest_move_Å": 1.6, "lesser_sites_passed": 1}, {"top_eV": 4.2, "neighbours_at_the_top_Å": "N 1.82, N 1.99, N 2.08, N 2.13, N 2.41", "next_site_eV": 2.89, "neighbours_there_Å": "N 1.79, N 1.92, Si 2.24, N 2.34", "guest_moves_Å": 1.4, "film's_largest_move_Å": 1.4, "lesser_sites_passed": 1}, {"top_eV": 4.6, "neighbours_at_the_top_Å": "N 1.89, N 1.95, N 2.26, Si 2.30, Si 2.36", "next_site_eV": 0.0, "neighbours_there_Å": "N 1.93, Si 2.87, Si 2.90", "guest_moves_Å": 4.6, "film's_largest_move_Å": 1.3, "lesser_sites_passed": 1}], "film's_bonds_changed_at_the_end": "none", "lasting_change_in_the_film_eV": 0.0}}, "cell 4": {"search": "5 paths that a learned potential proposed, 320 pulls (85 of them drawing together atoms of the film that had lost a bond) and 8 bands met 81 sites and 23 converged saddles, in 10,984 force calls, of which the last 7,390 gained little or nothing.", "r²SCAN": {"lowest_site": {"film's_bonds_changed": {"broken": {"Si–N": 2}, "made": {"Si–N": 1}}, "neighbours_Å": "N 1.90, N 2.11, N 2.25, Si 2.42", "guest's_Bader_charge_e": 1.1, "cell's_moment_μB": 0, "film's_strain_energy_eV": 2.73, "atoms_within_3.6_Å_of_the_guest_xyz": "N 0.00 -0.98 1.63; N 1.56 1.42 0.08; N 0.92 -1.95 -0.64; Si -2.12 1.16 -0.05; Si 0.27 -2.49 0.91; N 0.21 1.56 -2.27; N -1.48 1.88 1.40; Si 0.90 2.65 -1.05; Si 0.81 -0.42 3.00; Si 1.14 0.29 -3.03; Si 2.05 1.96 1.68; Si 0.21 -2.54 -2.14; N 2.25 0.50 2.56; N -2.24 2.34 -1.28; N 2.70 0.24 -2.25; Si 3.03 1.45 -1.10; N 0.45 -1.32 -3.29; Si -1.86 1.07 2.88"}, "highest_top": {"distance_from_the_lowest_site_Å": 8.2, "film's_bonds_changed_since_then": {"broken": {"Si–N": 1}, "made": {"Si–N": 1}}, "neighbours_Å": "N 1.93, N 2.20, N 2.30, Si 2.36, Si 2.73", "guest's_Bader_charge_e": 0.64, "cell's_moment_μB": 0, "highest_filled_level": {"over_the_film's_valence_edge_eV": 0.37, "share_on_the_guest": 0.24}, "lowest_empty_level": {"over_the_film's_valence_edge_eV": 2.76, "share_on_the_guest": 0.19}, "film's_strain_energy_eV": 3.5, "atoms_within_3.6_Å_of_the_guest_xyz": "N 0.19 -1.81 -0.64; N -1.51 -0.99 1.27; N 2.16 -0.07 0.78; Si 1.36 1.92 -0.13; Si -0.30 -2.26 0.90; Si 0.85 -1.31 -2.06; N 0.19 0.22 -2.61; N -0.21 2.54 -0.68; Si -0.64 1.65 -2.09; Si -1.21 0.29 2.44; N 0.42 0.24 2.88; Si 1.71 -0.74 2.25; N -1.80 1.73 1.71; N 1.07 -2.28 1.97; Si -1.32 2.90 0.59; Si 3.15 -1.00 -0.18; Si -3.19 -0.93 0.55; N 2.32 1.88 -1.60; N 2.64 -1.02 -1.93; N 1.80 2.84 1.10"}, "hops": [{"top_eV": 2.71, "neighbours_at_the_top_Å": "N 1.91, N 1.95, N 2.06, N 2.44", "next_site_eV": 1.53, "neighbours_there_Å": "N 2.16, N 2.29, N 2.41, N 2.43", "guest_moves_Å": 2.5, "film's_largest_move_Å": 1.1}, {"top_eV": 2.25, "neighbours_at_the_top_Å": "N 2.31, N 2.42, N 2.48", "next_site_eV": 1.84, "neighbours_there_Å": "N 2.31, N 2.40, N 2.45", "guest_moves_Å": 1.7, "film's_largest_move_Å": 1.0, "lesser_sites_passed": 1}, {"top_eV": 4.35, "neighbours_at_the_top_Å": "N 1.97, N 2.20, Si 2.31, N 2.38, Si 2.61", "next_site_eV": 1.56, "neighbours_there_Å": "N 2.00, N 2.01, N 2.30, Si 2.44", "guest_moves_Å": 4.6, "film's_largest_move_Å": 1.2}, {"top_eV": 2.96, "neighbours_at_the_top_Å": "N 1.99, N 2.37, N 2.39, Si 2.49", "next_site_eV": 1.92, "neighbours_there_Å": "N 1.97, N 2.06, N 2.19, Si 2.40, N 2.44", "guest_moves_Å": 1.6, "film's_largest_move_Å": 1.1, "lesser_sites_passed": 1}, {"top_eV": 2.3, "neighbours_at_the_top_Å": "N 2.01, N 2.20, N 2.23, Si 2.42", "next_site_eV": 2.0, "neighbours_there_Å": "N 2.01, N 2.21, N 2.34, Si 2.45", "guest_moves_Å": 0.2, "film's_largest_move_Å": 0.9}, {"top_eV": 5.75, "neighbours_at_the_top_Å": "N 1.93, N 2.20, N 2.30, Si 2.36, Si 2.73", "next_site_eV": 3.73, "neighbours_there_Å": "N 1.80, N 2.08, N 2.09, Si 2.16", "guest_moves_Å": 7.0, "film's_largest_move_Å": 1.4, "lesser_sites_passed": 3}], "film's_bonds_changed_at_the_end": {"broken": {"Si–N": 3}, "made": {"Si–N": 3}}, "lasting_change_in_the_film_eV": 1.86}}}, "doubts": ["Some of these results are doubtful; see the notes after them."], "notes_on_the_results": {"doubts": ["At the highest top in cell 1, the state in r²SCAN, r²SCAN+rVV10, HSE06 and DD-PBE0 has opposite spins on different atoms, but the structure was found without spin.", "At the highest top in cell 1, the program questions the state or energy in r²SCAN+rVV10, PBEsol, HSE06 and DD-PBE0 (unconfirmed_state).", "At the lowest site in cell 1, the guest binds to or undoes a flaw of the cell's own (N with 2 bonds, N with 4 bonds, Si with 5 bonds), which may hold some of the charge, and may be rarer in a real film.", "In cell 1 the guest leaves the film damaged, so a lower way probably exists, which may be a collective one.", "In cell 2 the single points put the barrier far from the search's own, so an electronic state probably differs.", "At the lowest site in cell 2, the guest binds to or undoes a flaw of the cell's own (N with 2 bonds), which may hold some of the charge, and may be rarer in a real film.", "At the lowest site in cell 3, the guest binds to or undoes a flaw of the cell's own (N with 2 bonds), which may hold some of the charge, and may be rarer in a real film.", "At the lowest site in cell 4, the guest binds to or undoes a flaw of the cell's own (N with 2 bonds, N with 4 bonds), which may hold some of the charge, and may be rarer in a real film.", "In cell 4 the guest leaves the film damaged, so a lower way probably exists, which may be a collective one."]}, "run_times": ["further relaxations at one charge, in r²SCAN at the searches' cutoff, in our DFT code, 4 runs (113 atoms): 499 to 743 s each on 8 vCPUs (AMD EPYC).", "a stretch of the search for hops, in r²SCAN at the searches' cutoff, in our DFT code, 15 runs (113 atoms): 4 to 7,664 s each on 8 vCPUs (AMD EPYC).", "searches for saddles and their ends with a learned potential, and not DFT, 8 runs (113 atoms): 441 to 575 s each on one shared H100.", "saddles from proposed paths, in r²SCAN at the searches' cutoff, in our DFT code, 4 runs (113 atoms): 1,370 to 1,734 s each on 8 vCPUs (AMD EPYC).", "bands that could complete a lower chain, in r²SCAN at the searches' cutoff, in our DFT code, 4 runs (113 atoms): 42 to 69 s each on one H100.", "single points in r²SCAN, with the search for lower states, in our DFT code, 14 runs (112 to 113 atoms): 63 to 755 s each on 8 vCPUs (AMD EPYC, AMD EPYC 9755, Intel Xeon 6975P-C).", "single points in r²SCAN, then r²SCAN+rVV10, then PBEsol, with the search for lower states, in our DFT code, 9 runs (113 atoms): 47 to 348 s each on 8 vCPUs (AMD EPYC, AMD EPYC 9755).", "single points in HSE06, then DD-PBE0, with the search for lower states, in our DFT code, 8 runs (113 atoms): 12 to 44 s each on one H200.", "relaxations of the film with the guest taken out, in r²SCAN at the searches' cutoff, in our DFT code, 4 runs (112 atoms): 125 to 319 s each on 4 vCPUs (AMD EPYC, AMD EPYC 9755).", "a stretch of the search for hops, in r²SCAN at the searches' cutoff, in our DFT code (113 atoms): 732 s on one H100.", "single points in HSE06, then DD-PBE0, with the search for lower states, in our DFT code (113 atoms): 21 s on one H100."]}